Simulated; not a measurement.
{"formula": "SrMg2ReN4", "space_group": "Pmn2_1", "property": "orbital make-up of the electronic states", "method": {"name": "r²SCAN, with Löwdin's projections of the states", "program": "our DFT code", "known_error": "In our tests on 61 crystals, our DFT code and VASP agreed within 0.05 eV on a centre and 1 point on a share nine times in ten, but another choice of orbitals often changes a share by 10 to 60% of itself, and typically moves a centre by 0.1 eV, or by 0.3 for an early metal's d and 0.7 for a metal's p."}, "notes": ["Our DFT code projects the states on free atoms' orbitals, made orthogonal by Löwdin's method, and our own script averages over energy, so counts and shares are approximate.", "A shell's centre is the mean energy of the middle 80% of its filled states, over all its element's atoms, and its marks are the means around their 10% and 90% points. Its count includes its share of the bonds, so a formally empty shell has one too.", "What a shell has below the lowest energy that is counted, as in the 2s bands of N, O and F, is left out, so its count can be short.", "Energies are from the valence-band top, and states are counted down to −12 eV. A shell may have gaps between its marks, so its centre is a mean and needn't be a level. Weight in a distant band can pull a mark far out, and the centre too.", "The shares of the highest filled and the lowest empty state are means over any states that are degenerate with them. Those within 0.3 eV can differ, since a flatter band nearby can outweigh that state.", "The rest of the states lies in shells that aren't named, such as most elements' outer s, or in no orbital, as between the atoms. Most metals' empty p shells aren't projected on, so their neighbours' counts and shares take in part of that weight.", "The empty d shell of Sr is projected on for the shares, and not for the counts.", "The d shell of Sr is wide enough to take in part of the neighbours' states, so its weight in the filled states can be too high.", "These states are calculated without spin–orbit coupling, which would split Re 5d.", "The remaining notes are on the crystal's structure and ground state.", "The magnetic orders were compared without spin–orbit coupling, which is strong on Re, and can change which is lowest.", "r²SCAN can choose the wrong magnetic order, or give one to a crystal that really has none."], "caution": "The crystal's structure or ground state is in some doubt; see the notes after the results.", "values": {"filled_shells": {"Re 5d": {"electrons_per_atom": 4.5, "centre_eV": -6.19, "lower_mark_eV": -7.2, "upper_mark_eV": -2.1}, "N 2p": {"electrons_per_atom": 4.5, "centre_eV": -4.8, "lower_mark_eV": -6.8, "upper_mark_eV": -3.1}}, "shares_within_0.3_eV_of_the_valence_band_top_percent": {"Re 5d": 48, "N 2p": 33, "Sr 4d": 7, "the rest": 11}, "shares_within_0.3_eV_of_the_conduction_band_bottom_percent": {"Re 5d": 43, "N 2p": 30, "Sr 4d": 9, "the rest": 19}, "shares_of_the_highest_filled_state_percent": {"Re 5d": 49, "N 2p": 38, "Sr 4d": 5, "the rest": 9}, "shares_of_the_lowest_empty_state_percent": {"Re 5d": 49, "N 2p": 25, "Sr 4d": 5, "the rest": 21}}, "structure": {"cell": {"a": 7.465, "b": 5.711, "c": 5.504}, "sites": [["Sr", "2a", 0, 0.1881, 0], ["Mg", "4b", 0.247, 0.3232, 0.4857], ["Re", "2a", 0, 0.8019, 0.4757], ["N", "2a", 0, 0.1287, 0.5248], ["N", "2a", 0, 0.7629, 0.1401], ["N", "4b", 0.1986, 0.6605, 0.6145]], "relaxed_in": "r²SCAN", "starting_structure": "a calculated one from the Alexandria database"}, "ground_state": {"method": "r²SCAN", "program": "our DFT code", "energy_above_hull_meV_per_atom": 59, "magnetic_order": "antiferromagnetic"}, "notes_on_the_results": {"notes": ["The remaining notes are on the crystal's structure and ground state.", "Calculated moments can open a gap as narrow as this crystal's in one that is really a metal, as r²SCAN's do in TaSe₂, though a real gap may also be wider."]}, "run_times": {"this_property": ["Our DFT code, r²SCAN single point with density of states, 2 runs (32 atoms, 4×4×4 k-mesh, 8×8×8 k-mesh for the density of states, spin-polarised): 4.5 to 5.8 min each on 16 vCPUs (Intel Xeon).", "Of these, the runs added for the analysis of the shells (methods run: r²SCAN) used 73 vCPU-minutes.", "Of these, the runs added for the analysis of the band edges (methods run: r²SCAN) used 93 vCPU-minutes.", "A calculation may also rest on runs that weren't added for it."]}}